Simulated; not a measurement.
{"formula": "HfIr2Au", "space_group": "P4/mmm", "property": "Mössbauer parameters", "of": {"nucleus": "193Ir"}, "method": {"name": "r²SCAN", "program": "dft", "known_error": "These runs use's own PAW data, which differ from the ground state's."}, "notes": ["Spin–orbit coupling is left out, which can move the gradients at and beside Hf, Ir and Au. In our tests it moved some heavy elements' by next to nothing, and Bi's in Bi₂Se₃ by over half."], "structure": {"cell": {"a": 4.075, "c": 3.85}, "sites": [["Hf", "1a", 0, 0, 0], ["Ir", "2e", 0, 0.5, 0.5], ["Au", "1c", 0.5, 0.5, 0]], "relaxed_in": "r²SCAN", "starting_structure": "a calculated one from the Alexandria database"}, "values": {"sites": {"Ir": {"isomer_shift_mm_per_s": -0.15, "quadrupole_splitting_mm_per_s": 1.32, "Vzz_1e21_V_per_m2": 8.56, "asymmetry": 0.14, "Vzz_axis": "along c"}}}, "ground_state": {"method": "r²SCAN", "program": "dft", "energy_above_hull_meV_per_atom": 93, "magnetic_order": "none"}, "notes_on_the_results": {"notes": ["The parameters are for atoms at rest. Velocities are for the γ ray of 73 keV. The splitting has the sign of eQVzz, for the ground level's tabulated quadrupole moment Q of +751 mb (Stone, IAEA, INDC(NDS)-0833, 2021).", "By Löwdin's projections in the DFT code, Ir's d orbitals hold 8.08 electrons, and dxy + dx²−y² − (dxz + dyz)/2 − dz² is −0.09, with z along the axis of Vzz. These counts move charge from anions to cations, so they compare only between sites with like neighbours, and to about 0.03 electron. A positive imbalance makes Vzz more positive, but uneven p orbitals, which aren't counted, often outweigh it.", "The isomer shift is against Ir metal, from the density at the nucleus by a straight line that is fitted to the measured shifts of 7 sites. So few sites make the known error itself unsure, and five of them are complex ions, which we calculated in salts of our own choice."]}, "run_times": {"this_property": ["r²SCAN single point with electric field gradients (4 atoms, 15,870 k-points): 3.4 min on 4 vCPUs (Intel Xeon).", "r²SCAN single point with electric field gradients on a coarser k-mesh as a check (4 atoms, 5,880 k-points): 39 s on 4 vCPUs (Intel Xeon).", "r²SCAN single point (4 atoms, 3,072 k-points): 17 s on 4 vCPUs (AMD EPYC).", "Together these used 17 vCPU-minutes."]}}